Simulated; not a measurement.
{"formula": "Ba2YCu3O7", "space_group": "Pmmm", "property": "sound speeds, the Debye temperature, and rough estimates of the thermal conductivity", "method": {"name": "Christoffel's equation for sound, starting from the crystal as relaxed in rVV10", "program": "VASP 6.6.1", "run_in": "rVV10", "by_quantity": ["Debye temperature, longitudinal speed of sound, transverse speed of sound: rVV10, from the elastic constants"], "in_general": "The elastic constants, from strained cells in the ground state's own method, give the speeds and the Debye temperature. Cahill's model gives the conductivity of a glass, and Slack's formula a rough one for the crystal, with no scattering calculated and the anharmonicity guessed from Poisson's ratio. In our test on 51 measured crystals, with r²SCAN's elastic constants, Slack's was typically off by a factor of 2.6, either way. The ground state's own program gives the stresses. Our own scripts fit the elastic constants to them, and apply the published formulas."}, "structure": {"cell": {"a": 3.841, "b": 3.948, "c": 11.782}, "sites": [["Ba", "2q", 0, 0, 0.3195], ["Y", "1a", 0, 0, 0], ["Cu", "1h", 0.5, 0.5, 0.5], ["Cu", "2t", 0.5, 0.5, 0.1482], ["O", "1d", 0.5, 0, 0.5], ["O", "2r", 0, 0.5, 0.1201], ["O", "2s", 0.5, 0, 0.1224], ["O", "2t", 0.5, 0.5, 0.3392]], "relaxed_in": "rVV10", "starting_structure": "a measured one from the Crystallography Open Database"}, "values": {"longitudinal_sound_speed_of_a_polycrystal_in_km/s": 5.57, "shear_sound_speed_of_a_polycrystal_in_km/s": 2.99, "Debye_mean_of_the_sound_speeds_in_km/s": 3.31, "highest_sound_speed_in_any_direction_in_km/s": 6.38, "lowest_sound_speed_in_any_direction_in_km/s": 2.59, "acoustic_impedance_of_a_polycrystal_in_MRayl": 34.5, "Debye_temperature_from_the_elastic_constants_in_K": 412, "least_lattice_thermal_conductivity_at_300_K_by_Cahill's_model_in_W/(m_K)": 0.98, "lattice_thermal_conductivity_at_300_K_by_Slack's_formula_in_W/(m_K)": null}, "notes_on_the_results": {"notes": ["Sound, from the elastic constants by VASP's rVV10: in a polycrystal 5.57 km/s lengthwise and 2.99 in shear, from a bulk modulus of 118 GPa, a shear modulus of 55.5 GPa and a density of 6.19 g/cm³. Its acoustic impedance is 34.5 MRayl.", "The three waves' speeds in km/s are 5.83, 3.65 and 2.59 along a; 6.05, 3.65 and 2.83 along b; 5.03, 2.83 and 2.59 along c. Over all directions they range from 2.59 to 6.38.", "Debye temperature: 412 K, from a mean speed of 3.31 km/s, which is over the single crystal's directions and weights the slowest waves most.", "Cahill's model gives 0.98 W/(m K) at 300 K for the conductivity that its lattice would have as a glass, which is roughly the least that it could have.", "In rVV10 it is a metal, whose electrons carry and scatter heat, so Slack's estimate is left out."]}, "run_times": {"this_calculation": ["The learned potential PET-OMat, finite-difference Hessian to precondition DFT's relaxation, 6 runs (13 atoms): 13 to 16 s each on 4 vCPUs (AMD EPYC), summing to 86 s.", "VASP, rVV10 relaxation in a fixed cell for the elastic constants, 6 runs (13 atoms, 1,125 k-points): from 42 min (3 steps) to 86 min (4 steps) on 16 vCPUs (AMD EPYC), summing to 6.4 h.", "Together these used 102 vCPU-hours."]}}